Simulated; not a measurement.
{"formula": "BaSr2MgSi2O8", "space_group": "P-3m1", "property": "point defect", "of": {"defect": "F on O's site", "site": ["O", "2d", "1/3", "2/3", 0.9988]}, "method": {"name": "DD-RSH-CAM supercell at one k-point, with the atoms held where r²SCAN left them after a search in PBEsol, and corrected for its size", "program": "VASP 6.6.1, with our DFT code for the band gap and the permittivities, and pydefect 0.10.1 for the correction", "known_error": "Seventeen donors' levels were 0.19 eV from measured ones on average, but the six deeper than 0.1 eV were 0.4 off and the worst 1.7."}, "notes": ["Only the nearest neighbours are listed, so longer bonds may be left out.", "In our tests on nine oxides of Zn, Cd or main-group metals, DD-RSH-CAM's gap was always wider than the measured one, by 0.7 eV on average. So this gap may be too wide, and levels may lie nearer one edge or both than is given.", "The remaining notes are on the crystal's structure and ground state.", "The gap in r²SCAN is typically 20 to 30% too narrow, by our tests."], "caution": "Some of these results are doubtful; see the notes after them.", "values": {"host_band_gap_eV": 8.55, "stable_charges": [1, -1], "transition_levels": [{"charges": "+1/-1", "above_valence_band_eV": 6.68, "below_conduction_band_eV": 1.87}]}, "structure": {"cell": {"a": 5.495, "c": 7.02}, "sites": [["Ba", "1a", 0, 0, 0], ["Sr", "2d", "1/3", "2/3", 0.3381], ["Mg", "1b", 0, 0, 0.5], ["Si", "2d", "1/3", "2/3", 0.7706], ["O", "2d", "1/3", "2/3", 0.9988], ["O", "6i", 0.1751, 0.8249, 0.6771]], "relaxed_in": "r²SCAN", "starting_structure": "a calculated one from the Materials Project"}, "ground_state": {"method": "r²SCAN", "program": "our DFT code", "energy_above_hull_meV_per_atom": 0, "magnetic_order": "none"}, "notes_on_the_results": {"notes": ["Charges from +1 to −1 were calculated, in a supercell of 84 atoms whose images lie 9.5 Å apart. There, at one mean-value k-point, away from Γ, VASP relaxed ten defect structures with PBEsol, and then, with r²SCAN, the best at each charge that the defect held. A relaxation stops, often at its first step in the second functional, once it is predicted to gain under 4 meV more in the first or 8 meV in the second, and that gain is counted. One that runs out of steps may have up to 50 meV left. The size correction (after Kumagai and Oba) uses a static permittivity of 9.8 to 18.4 by axis. Of two sites it is on the one that is lowest at a charge of +1, by 0.41 eV in PBEsol. Its other charges were started only there, and on another site its levels may differ.", "VASP then ran DD-RSH-CAM on three of the defect's structures and on the perfect cell, with the atoms held. Those are the states that were stable in r²SCAN or might become so, and the hybrid hasn't tested any other charge. The valence-band top is the perfect cell's highest level, moved by r²SCAN's step from its k-point to the true top, and the gap of 8.6 eV is DD-RSH-CAM's by our DFT code. DD-RSH-CAM's share of exact exchange falls from 100% at short range to 32% at long range, which is the inverse of the crystal's electronic permittivity, and is half way between at 0.3 Å.", "As the Fermi level rises through the gap, the defect's charge goes from +1 to −1. (+1/−1) lies 6.68 eV above the valence-band top and 1.87 eV below the conduction-band bottom. It takes more than one electron at once (negative U), and there the charge 0 lies 0.70 eV higher.", "Counting from the valence-band top, the study from r²SCAN's energies, in HSE06's gap of 6.7 eV, has (+1/−1) at 5.21 eV. That puts (+1/−1) 1.46 eV below HSE06's conduction-band bottom.", "At a charge of +1, it has 1 Si at 1.66 Å and 1 Sr at 2.52 Å, where O had 1 Si at 1.60 Å and 1 Sr at 2.38 Å. At a charge of −1, it has 2 Si at 2.08 to 2.62 Å, 1 Sr at 2.31 Å, 3 O at 2.35 to 2.52 Å and 2 Ba at 2.77 to 2.95 Å, where O had 1 Si at 1.60 Å and 1 Sr at 2.38 Å, and lies 1.5 Å off the site.", "At a charge of −1, DD-RSH-CAM leaves a force of 1.0 eV/Å, net of any in the perfect cell, on an atom, so that state might gain up to some tenths of an eV by relaxing."]}, "run_times": {"this_property": ["Our DFT code, r²SCAN DFPT permittivity and Born charges with their ground state (14 atoms, 72 k-points, further k-points of its own for the field's response): 10 s on 16 vCPUs (AMD EPYC).", "Our DFT code, RPA@r²SCAN dielectric matrix at one q-point with its ground state (14 atoms, 9 k-points, 766 empty bands, 150 eV screening cutoff): 14 s on 16 vCPUs (AMD EPYC).", "Our DFT code, DD-RSH-CAM single point (14 atoms, 36 k-points): 18 s on 16 vCPUs (AMD EPYC).", "Our DFT code, r²SCAN single point (14 atoms, 72 k-points): 6 s on 4 vCPUs (AMD EPYC).", "Our DFT code, HSE06 single point (14 atoms, 36 k-points): 16 s on 16 vCPUs (AMD EPYC).", "Our DFT code, r²SCAN single point with band energies (14 atoms, 108 k-points, bands at 4 k-points): 10 s on 4 vCPUs (AMD EPYC).", "Our DFT code, r²SCAN DFPT Γ-point phonons, permittivity and Born charges with their ground state (14 atoms, 72 k-points, further k-points of its own for the field's response): 21 s on 16 vCPUs (AMD EPYC).", "pydefect, finite-size charge corrections, 11 runs: 2 to 3 s each on 4 vCPUs, summing to 23 s.", "Its runs, timed or not, include those on the perfect crystal, and the semilocal search for the defect's structures."]}}